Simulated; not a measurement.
{"formula": "MgZnSe2", "space_group": "P-4m2", "property": "point defect", "of": {"defect": "Se vacancy"}, "method": {"name": "r²SCAN+rVV10 supercell at one k-point, searched from several starting structures in PBEsol, corrected for its size, and set against HSE06's band edges, with the energies of the states that are stable or nearly so from a larger supercell of 96 atoms", "program": "VASP 6.6.1, with our DFT code for the band edges and the permittivity, and pydefect 0.10.1 for the correction", "known_error": "Seven anion vacancies' levels were 0.6 eV from measured ones on average; formation energies were 0.5 eV off for Schottky and Frenkel pairs, nearly all in halides, and a like calculation of neutral oxygen vacancies was 0.8 eV off; those tests had no larger supercell."}, "notes": ["Charges from +2 to −2 were calculated, in a supercell of 48 atoms whose images lie 10.8 Å apart. There, at one mean-value k-point, away from Γ, VASP relaxed 13 defect structures with PBEsol, and then, with r²SCAN+rVV10, the best at each charge that the defect held. A relaxation stops, often at its first step in the second functional, once it is predicted to gain under 4 meV more in the first or 8 meV in the second, and that gain is counted. One that runs out of steps may have up to 50 meV left. The size correction (after Kumagai and Oba) uses a static permittivity of 7.8 to 8.1 by axis.", "The remaining notes are on the crystal's structure and ground state.", "The gap in r²SCAN+rVV10 is typically 20 to 30% too narrow, by our tests."], "caution": "Some of these results are doubtful; see the notes after them.", "structure": {"cell": {"a": 4.08, "c": 5.817}, "sites": [["Mg", "1a", 0, 0, 0], ["Zn", "1c", 0.5, 0.5, 0.5], ["Se", "2g", 0, 0.5, 0.2629]], "relaxed_in": "r²SCAN+rVV10", "starting_structure": "an ordered model of a disordered alloy, made by putting other elements into a structure from the Materials Project or the Crystallography Open Database and relaxing it with the learned potential PET-OMat"}, "values": {"host_band_gap_eV": 2.94, "stable_charges": [2, 0, -1], "transition_levels": [{"charges": "+2/0", "above_valence_band_eV": 1.56, "below_conduction_band_eV": 1.38}, {"charges": "0/-1", "above_valence_band_eV": 2.71, "below_conduction_band_eV": 0.23}], "formation_energy_with_fermi_level_at_valence_band_top_eV": {"+2": -0.62, "+1": 1.06, "0": 2.49, "-1": 5.2, "-2": 8.17}, "formation_energy_with_fermi_level_in_mid_gap_eV": 2.32, "growth_for_these_energies": {"favours_the_defect": "most", "chemical_potentials_from_elements_at_0_K_eV": {"Se": -1.66}, "in_equilibrium_with": ["the phases into which the crystal would decompose, in its place", "elemental Zn", "solid MgSe from the Materials Project"]}, "opposite_growth": {"chemical_potentials_from_elements_at_0_K_eV": {"Se": -0.07}, "in_equilibrium_with": ["the phases into which the crystal would decompose, in its place", "solid ZnSe from the Materials Project", "solid MgSe₂ from the Materials Project"], "adds_to_formation_energy_eV": 1.59}, "unpaired_electrons": {"+2": 0, "0": 0, "-1": 1}, "capture_of_a_carrier": {"charge_before": 1, "captures": "electron", "zero_phonon_line_eV": 1.51, "relaxation_energy_eV": 1.16, "mean_phonon_energy_meV": 16, "huang_rhys_factor": 75.0, "classical_barrier_to_nonradiative_capture_eV": 0.03, "emission_peak_if_radiative_eV": null, "emission_width_at_300_K_eV": null}}, "ground_state": {"method": "r²SCAN+rVV10", "program": "our DFT code", "energy_above_hull_meV_per_atom": 30, "magnetic_order": "none"}, "notes_on_the_results": {"notes": ["Aligned by the mean electrostatic potential, HSE06's valence-band top lies 0.34 eV below r²SCAN+rVV10's, and its conduction-band bottom 0.18 eV above r²SCAN+rVV10's, whose gap is 2.42 eV with the supercell's settings. Unless it is said below, a deep level stays put while those edges move, so its depth changes by that edge's shift.", "With r²SCAN+rVV10, VASP also relaxed the states that are stable or nearly so in a larger supercell, of 96 atoms whose images lie 14.2 Å apart, and corrected them likewise. That changed their energies by +0.01 eV at +2, +0.05 eV at +1, +0.05 eV at 0, −0.08 eV at −1 and −0.16 eV at −2. The results include those changes, while the structures, the relaxation that follows a capture and any other state's energy are the first cell's. Counting from the valence-band top, the first cell alone gave (+2/0) at 1.54 eV; (0/−1) at 2.84 eV. A still larger cell might move (0/−1) by up to as much again, either way.", "The level (+2/0) takes more than one electron at once (negative U), and there the charge +1 lies 0.13 eV higher.", "At a charge of +2, its 2 nearest Zn (at first 2.46 Å away) move about 0.65 Å outwards, and its 2 nearest Mg (at first 2.55 Å away) move about 0.55 Å outwards. At a charge of 0, its 2 nearest Zn (at first 2.46 Å away) move by up to 0.6 Å outwards and 0.7 Å inwards, and its 2 nearest Mg (at first 2.55 Å away) move about 0.4 Å inwards. At a charge of −1, with one unpaired electron and 55% of the atoms' spin on two Zn, its 2 nearest Zn (at first 2.46 Å away) move about 0.45 Å inwards, and its 2 nearest Mg (at first 2.55 Å away) move about 0.55 Å inwards.", "These energies put the crystal 30 meV per atom above its competing phases of other formulas, which is within the functional's error, so it is taken as level with them, which narrows the chemical potentials' range or fixes them.", "At a charge of +1 the defect can capture an electron from the conduction-band bottom, which frees 1.51 eV. The atoms then move, by 11.0 amu^½ Å in mass-weighted distance, and give 1.16 eV to phonons, so the emission peaks at 0.35 eV. Of that relaxation, 0.12 eV is the correction for the cell's size, mostly for the ions' polarisation beyond it. The motion and its forces are only those within the cell. By the forces that set off that motion, the phonons' mean energy is 16 meV, and so the Huang–Rhys factor is 75. That makes the band 0.32 eV wide at half its height in the cold, and 0.59 eV at 300 K. The two states' parabolas cross 0.03 eV up, which is the classical barrier to capture without light. Any error in HSE06's gap passes into these energies. This capture is at the level (+1/0), 1.43 eV above the valence-band top and 1.51 eV below the conduction-band bottom. That isn't among the levels above, since the state at a charge of +1 misses being stable by 0.13 eV where it comes nearest. In that state, with one unpaired electron and 34% of the atoms' spin on two Mg, its 2 nearest Zn (at first 2.46 Å away) move about 0.55 Å outwards, and its 2 nearest Mg (at first 2.55 Å away) move about 0.2 Å inwards. Stiff modes rule the phonons' mean energy, so the Huang–Rhys factor is a lower bound. By these energies so much of what the capture frees goes to phonons that it would hardly give light, so its peak and width are only for information. In our tests in GaN, this method's emission peaks were 0.15 to 0.9 eV too low.", "With the Fermi level less than 0.31 eV above the valence-band top its energy is below zero, so it would form until it had pushed the Fermi level back.", "HSE06 often makes so wide a gap too narrow, by a few tenths of an eV or, in the widest, by over 2 eV, so levels may lie further from one edge or both than is given, and one just inside the true gap may be missed. The edges' error also passes into the formation energies of charged states, and of those with a shallow or localised carrier.", "The remaining notes are on the crystal's structure and ground state.", "Another structure of this formula, one from Alexandria in space group Pna2_1, lies 6 meV per atom below the crystal."]}, "run_times": {"this_property": ["Our DFT code, r²SCAN single point, 2 runs (4 atoms): 5 s (96 k-points) and 6 s (392 k-points) on 4 vCPUs (AMD EPYC).", "Our DFT code, r²SCAN single point with band energies, 3 runs (4 atoms): from 4 s (96 k-points, bands at 3 k-points) to 8 s (96 k-points, bands at 78 k-points) on 4 vCPUs (AMD EPYC), summing to 17 s.", "Our DFT code, HSE06 single point with band energies (4 atoms, 108 k-points, bands at 1 k-point): 15 s on 16 vCPUs (AMD EPYC).", "Our DFT code, r²SCAN DFPT Γ-point phonons, permittivity and Born charges with their ground state (4 atoms, 150 k-points, further k-points of its own for the field's response): 31 s on 4 vCPUs (AMD EPYC).", "pydefect, finite-size charge corrections, 19 runs: 2 to 3 s each on 4 vCPUs (AMD EPYC), summing to 40 s.", "Its runs, timed or not, include those on the perfect crystal, and any on an element, but not those behind its hull of competing phases."]}}